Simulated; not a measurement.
{"formula": "CaHf2Pt2", "space_group": "I4/mmm", "property": "Bader charges", "method": {"name": "r²SCAN, with Bader's analysis of the density", "program": "our DFT code", "known_error": "In our tests on over 100 crystals, our DFT code's and VASP's mean charges of an element differed by 0.01 e in the median, and by about 0.3 e at most, in perchlorates, where our DFT code's match a calculation with all the electrons."}, "notes": ["A Bader charge is not an oxidation state: in a salt it's usually smaller, and in an alloy it also counts how the atoms share the space.", "Our own script averages the atoms' charges, and gives any maximum of the density on a bond between two like atoms of a non-metal or metalloid to those atoms.", "Electrons between the atoms, as in an electride, count as an atom's unless the density has a maximum there.", "The values leave out spin–orbit coupling."], "values": {"mean_charges_e": {"Ca": 1.41, "Hf": 1.53, "Pt": -2.23}, "mean_basin_volumes_Å3": {"Ca": 14.9, "Hf": 16.1, "Pt": 33.0}}, "structure": {"cell": {"a": 4.581, "c": 10.774}, "sites": [["Ca", "2a", 0, 0, 0], ["Hf", "4d", 0, 0.5, 0.25], ["Pt", "4e", 0, 0, 0.3778]], "relaxed_in": "r²SCAN", "starting_structure": "a calculated one from the Alexandria database"}, "ground_state": {"method": "r²SCAN", "program": "our DFT code", "energy_above_hull_meV_per_atom": 50, "magnetic_order": "none"}, "run_times": {"this_property": ["Our DFT code, r²SCAN single point with Bader charges (5 atoms, 864 k-points): 21 s on 4 vCPUs (Intel Xeon)."]}}